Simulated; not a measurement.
{"property": "charge levels of a point defect", "host": "cubic BN", "formula": "BN", "space_group": "F-43m", "defect": "Si on a site of B", "symbol": "Si_B", "method": "The defects' values and the gaps are calculated by DFT, and not measured. The main ones are the hybrid HSE06's, with PBE0's and r²SCAN's beside them where those were obtained. The program is the DFT code, a plane-wave PAW code, at 420 eV, with one mean-value k-point in each supercell. In every functional the cell is held at r²SCAN's lattice, and the host's sites and the distances between them are r²SCAN's. At each charge r²SCAN relaxed many starts in the small cell (sites, bonds made or broken, spins and random moves), and the best of those in the main cell. HSE06 then relaxed the best few at the charges that might be stable, with further starts where a carrier might settle on one atom. PBE0, whose gap is wider, relaxed HSE06's lowest states again. Charged cells have Kumagai and Oba's correction (Phys. Rev. B 89, 195205), by our own code, with the static permittivity. Band edges are the perfect crystal's in the same functional, a hybrid's from a coarse mesh plus r²SCAN's change to a fine one, and they aren't shifted to the measured gap. As a check of the size, r²SCAN's lowest structures were relaxed again in the large cell. There is no spin–orbit coupling, dispersion term or vibrational energy. Each run's spin is collinear and fixed. Open shells with no net spin were tried only on dangling bonds in a covalent crystal, or where some moments had turned over by themselves. Holes on separate anions were mostly tried only with parallel spins, so their net spin is undecided.", "known_error": "Against 60 measured levels of pairs, most of them in Si and none a deep one in an oxide, this method's HSE06 missed by 0.09 eV on average and by at most 0.42, so close levels or spins may be in the wrong order, and 14 of the 60 came out metastable or at or beyond a band's edge. Against 18 measured binding energies HSE06 missed by 0.21 eV on average and by at most 0.74, nearly always binding too strongly. Other functionals' values weren't checked against measurements. Levels in wide-gap oxides and nitrides are probably less sure, since they move with the share of exact exchange. The large cell moved about 95% of r²SCAN's levels and bindings by 0.09 eV or less, though it tends to move a layered host's further. Searching 61 defects again, with three times the random moves, found a lower state in HSE06 for 5 of them, by 0.2 to 0.5 eV, and at 7 of 183 stable charges.", "definitions": "Each charge has the lowest sites, shape and spin that were found for it, so a level may join states on unlike sites. Levels are thermodynamic. Stable charges, structures and unlabelled values are HSE06's. A level at or just beyond an edge is of a localised state, and may lie inside the real gap, above all where HSE06's is too narrow. Another functional's values are for the same charges, from its own valence band, and may lie outside its own gap. They're left out where no such state was obtained in it, or its lowest isn't counted. A state isn't counted if a carrier has over 30% of its weight spread on the far half of the atoms, so shallow, hydrogen-like levels are missing, and such a donor or acceptor shows as charged across the gap. Nor is one in which the host breaks down at an extreme charge, by joining its anions with more holes than the parts bring or by further atoms leaving their sites, though most that have a milder charge's shape do count, as do most pairs with v_O at +2. Such states weren't searched in full. A state's energy is its cell's less the perfect cell's, with its electrons exchanged at the valence band's top and no reservoir for its atoms. Its nearest atoms are in Å from its middle. An atom's moment is the spin in its share of the cell, which can be a neighbour's dangling bond's. A small v is a vacancy.", "notes_with_values_in_HSE06_unless_they_name_another_method": [], "band_gap_eV": {"HSE06": 5.79, "PBE0": 6.56, "r2SCAN": 5.0}, "stable_charges_in_HSE06": [1, -1], "charge_transition_levels": [{"transition": "(+1/-1)", "above_valence_band_eV": {"HSE06": 5.73, "PBE0": 6.11, "r2SCAN": 5.1, "r2SCAN_in_the_large_cell": 5.09}, "below_conduction_band_in_HSE06_eV": 0.06}], "levels_of_metastable_charges_between": [{"transition": "(+1/0)", "above_valence_band_eV": {"HSE06": 5.76, "PBE0": 6.21, "r2SCAN": 5.07}, "below_conduction_band_in_HSE06_eV": 0.03}, {"transition": "(0/-1)", "above_valence_band_eV": {"HSE06": 5.7, "PBE0": 6.01, "r2SCAN": 5.12}, "below_conduction_band_in_HSE06_eV": 0.09}], "states": [{"method": "HSE06", "charge": 1, "stable_for_fermi_levels_eV": [0.0, 5.73], "net_spin_μB": 0, "structure": "One Si lies on a 4-fold site of B, with 4 N at 1.68 Å.", "energy_eV": {"HSE06": -480.269}, "of_which_Kumagai_Oba_correction_eV": 0.34, "nearest_atoms": ["Si 0.00 0.00 0.00", "N -0.97 0.97 -0.97", "N 0.97 -0.97 -0.97", "N 0.97 0.97 0.97", "N -0.97 -0.97 0.97"]}, {"method": "HSE06", "charge": 0, "stable_for_fermi_levels_eV": null, "net_spin_μB": 1, "structure": "One Si lies on a 4-fold site of B, with 4 N at 1.69 to 1.71 Å. No atom near it has a moment of 0.1 μB.", "energy_eV": {"HSE06": -474.51}, "of_which_Kumagai_Oba_correction_eV": 0}, {"method": "HSE06", "charge": -1, "stable_for_fermi_levels_eV": [5.73, 5.79], "net_spin_μB": 0, "structure": "One Si lies on a 4-fold site of B, with 4 N at 1.69 to 1.77 Å and 2 B at 2.07 Å. Of the host's other atoms, these have drawn together: B–B from 2.55 to 1.79 Å. Of the host's other atoms, these have drawn apart: B–N from 1.56 to 2.14 Å and N–B from 1.56 to 2.14 Å.", "energy_eV": {"HSE06": -468.808}, "of_which_Kumagai_Oba_correction_eV": 0.17, "nearest_atoms": ["Si 0.00 0.00 0.00", "N 0.87 0.88 1.15", "N 0.87 -1.15 -0.88", "N -1.12 0.91 -0.91", "N -1.03 -1.02 1.02", "B 1.47 1.44 -0.18", "B 1.47 0.18 -1.45"], "next_state_found": {"method": "HSE06", "higher_by_eV": {"HSE06": 0.47}, "net_spin_μB": 0, "structure": "One Si lies on a 4-fold site of B, with 4 N at 1.69 to 1.73 Å."}}], "search": {"charges_tried": [-3, -2, -1, 0, 1, 2, 3], "r2SCAN_relaxations_in_the_small_cell": 341, "r2SCAN_relaxations_in_the_main_cell": 25, "HSE06_relaxations": 6}, "host_crystal": {"lattice": "relaxed in r²SCAN", "primitive_cell_Å": ["1.8048 -1.8048 0.0000", "-1.8048 0.0000 -1.8048", "1.8048 1.8048 0.0000"], "atoms_Å": ["B 0.0000 0.0000 0.0000", "N 0.9024 -0.9024 -0.9024"], "static_permittivity_in_r2SCAN_xx_yy_zz": [6.9, 6.9, 6.9], "supercells": {"small": {"atoms": 96, "nearest_image_Å": 8.8}, "main": {"atoms": 216, "nearest_image_Å": 10.8, "matrix": [[-3, 0, 3], [-3, 0, -3], [-3, -6, -3]], "k_point": [0.23, -0.23, -0.25]}, "large": {"atoms": 512, "nearest_image_Å": 14.4}}}, "run_times": ["search of many r²SCAN relaxations, four at a time, in the small cell, 7 runs (96 atoms): 196 to 652 s each on 16 vCPUs (AMD EPYC).", "r²SCAN relaxation, in the main cell, 26 runs: 24 to 173 s each on 8 vCPUs (AMD EPYC).", "HSE06 band edges, in the primitive cell (2 atoms): 5 s on 32 vCPUs (AMD EPYC).", "r²SCAN band edges, in the primitive cell, 2 runs (2 atoms): 6 to 28 s each on 32 vCPUs (AMD EPYC).", "HSE06 relaxation, in the main cell, 7 runs: 4 to 11 s each on one H100.", "r²SCAN relaxation, in the large cell, 4 runs: 4 to 9 s each on one H100.", "PBE0 relaxation, in the main cell, 4 runs: 4 to 11 s each on one H100.", "PBE0 band edges, in the primitive cell (2 atoms): 5 s on 32 vCPUs (AMD EPYC)."]}